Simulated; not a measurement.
{"formula": "Pd5CuAs", "space_group": "P4/mmm", "property": "relaxed structure and formation energy", "method": {"name": "r²SCAN", "program": "dft", "known_error": "On alloys and other crystals with few anions or none in our tests, it missed measured formation enthalpies by 0.05 eV per atom and volumes by 1.5% on average. Its competing phases and elements may have used any of our builds. Put on one zero, their energies agreed within 0.13 meV per atom in nine of ten, but about one magnetic run in fifty ended in another state."}, "notes": ["A learned potential took the relaxation's first steps, and DFT finished it. No distortion of lower symmetry was looked for, except any that an order of spins or orbitals brings, so the crystal may be unstable against one.", "The hull is built from a list of measured and predicted phases of these elements, in the same method. Most of those were relaxed by a learned potential and then loosely by DFT, which in a few left the potential's cell as it was.", "In our tests the cohesive energies of 22 transition metals missed by 0.4 eV per atom on average, and a compound carries its elements' errors in proportion.", "The states at the Fermi level are averaged over about 0.1 eV.", "A label such as Pd1 counts that element's sites, in the structure's order.", "The formation energy is relative to fcc Pd (ferromagnetic in r²SCAN, unlike the real metal; the moments lower that metal by about 10 meV per Pd atom), fcc Cu and black As (not its usual form).", "Our list of phases has no other structure of this formula, so none was compared."], "structure": {"cell": {"a": 3.952, "c": 6.81}, "sites": [["Pd", "1a", 0, 0, 0], ["Pd", "4i", 0, 0.5, 0.279], ["Cu", "1c", 0.5, 0.5, 0], ["As", "1b", 0, 0, 0.5]], "relaxed_in": "r²SCAN", "before_relaxation": {"source": "a calculated one from the Alexandria database", "space_group": "P4/mmm", "cell": {"a": 3.989, "c": 6.92}, "sites": [["Pd", "1a", 0, 0, 0], ["Pd", "4i", 0, 0.5, 0.2798], ["Cu", "1c", 0.5, 0.5, 0], ["As", "1b", 0, 0, 0.5]]}}, "values": {"formation_energy_eV_per_atom": -0.244, "energy_above_hull_meV_per_atom": 13, "cohesive_energy_eV_per_atom": 4.14, "band_gap_eV": 0.0, "states_at_fermi_level_per_eV_per_atom": 0.41, "unenhanced_sommerfeld_coefficient_mJ_per_K2_per_mol_of_atoms": 0.97, "density_g_per_cm3": 10.47, "volume_Å3_per_atom": 15.2, "magnetic_order": "none", "dimensions_of_bonding": 3, "is_polar": false, "nearest_neighbours_Å": {"Pd–As": 2.48, "Pd–Cu": 2.74, "Pd–Pd": 2.74}, "neighbours": {"Pd1": "8 Pd at 2.74 Å and 4 Cu at 2.79 Å [cuboctahedron]", "Pd2": "2 As at 2.48 Å (105° apart), 7 Pd (2 at 2.74, 4 at 2.79 and 1 at 3.01 Å) and 2 Cu at 2.74 Å", "Cu": "12 Pd (8 at 2.74 and 4 at 2.79 Å) [cuboctahedron]", "As": "8 Pd at 2.48 Å [AsPd₈ cube]"}, "shortest_distances_of_other_pairs_Å": {"Cu–Cu": 3.95}, "lowest_mixture_of_other_formulas": [{"formula": "Pd5As", "space_group": "C2/m", "share_of_atoms": 0.429, "formation_energy_eV_per_atom": -0.273, "structure_is_from": "the Materials Project"}, {"formula": "Pd3As", "space_group": "I-4", "share_of_atoms": 0.286, "formation_energy_eV_per_atom": -0.368, "structure_is_from": "the Materials Project"}, {"formula": "PdCu", "space_group": "Pm-3m", "share_of_atoms": 0.286, "formation_energy_eV_per_atom": -0.124, "structure_is_from": "the Materials Project"}], "energy_above_that_mixture_meV_per_atom": 13}, "notes_on_the_results": {"notes": ["The relaxed crystal is itself among the listed phases, one from Alexandria.", "No lower state came from starting with parallel or opposed spins."]}, "run_times": {"relaxation_and_ground_state": ["The learned potential PET-MAD, first guess at the structure, which DFT may not use (7 atoms): 12 s on 4 vCPUs (Intel Xeon).", "r²SCAN single point, 12 runs: from 6 s (7 atoms, 392 k-points, light settings) to 21 s (14 atoms, 196 k-points, spin-polarised, light settings) on 4 vCPUs (AMD EPYC), summing to 2.4 min.", "r²SCAN single point (14 atoms, 192 k-points, spin-polarised, light settings): 13 s on 16 vCPUs (AMD EPYC).", "r²SCAN relaxation (7 atoms, 384 k-points, 4 steps): 16 s on 4 vCPUs (AMD EPYC).", "r²SCAN single point with band energies (7 atoms, 392 k-points, bands at 205 k-points): 16 s on 4 vCPUs (AMD EPYC).", "Together these used 16 vCPU-minutes."]}}